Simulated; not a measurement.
{"material": "amorphous SiO₂/largely crystalline HfO₂ with an oxide layer of 50% Be and 50% Y", "family": "dipole layers between amorphous silica and largely crystalline hafnia", "design": {"dopant": "Be", "codopant": "Y", "share": 50}, "added_cations_1e14_per_cm2": {"Be": 3.63, "Y": 3.63}, "method": "Learned potentials made this structure. NEP89 quenched the two films, and PET-MAD relaxed them, and then, with every mass set to 25 u, melted the middle of the stack at 5000 K, held it at 3200 K for 4.5 ps, cooled it to 1400 K in 9 ps and then to 100 K, and relaxed it. r²SCAN at 500 eV (PAW, Γ point, dipole correction) then relaxed it for up to 12 steps, towards 0.12 eV/Å. Atoms tagged 0 stayed where the potentials put them, and those tagged 2 moved as one body. The undoped stacks' and crystalline oxides' values were calculated beforehand in the DFT code, with the same PAW files. A threshold shift is the vacuum step of a blank, which is the same stack with a layer of HfO₂, less this stack's.", "check_against_measurements": "This method missed its check: for six elements, differences between mean shifts were 0.32 V off, where 0.25 was allowed and predicting no change gives 0.44. That supports a large change's direction, and not its size. The other quantities are unchecked. No measured shift was compared for Be. Measured with Y alone, in other stacks: −0.14 V for 0.1 nm of its oxide, and −0.22 V for 0.7 nm (Zheng et al., IEEE Transactions on Electron Devices, 2022).", "limits": "There is no silicon channel, gate metal or fixed charge, and the layer was put at the interface by hand. The potentials have no explicit long-range electrostatics. PET-MAD's energies favour large dipoles more than r²SCAN's do, so it probably exaggerates differences between layers. The slab's free faces can set its gap. The melt's height is fixed by an assumed volume for each oxide, which the added thickness mostly repeats.", "note": "This is one small glass. Its step scatters from glass to glass by 0.6 to 1.2 V, depending on the layer, so only the mean of many is a prediction. A state's shares are as the DFT code divides it among the atoms, and another division would give other shares.", "zero_of_the_shifts": "The blank only adds HfO₂ to HfO₂, which should shift nothing, yet its vacuum step lies 0.26 ± 0.05 V from that of the stack with no layer, for an unknown cause. So the zero of these shifts is unsure by about that much, and those from the blank were mostly more negative than the measured ones. This layer's mean shift is negative from the blank and positive from the stack with no layer, so the calculation doesn't show which way it moves a threshold.", "threshold_shift_of_all_cells_V": {"mean": -0.148, "standard_error": 0.07, "cells": 128, "mean_from_the_stack_with_no_layer": 0.117}, "r2SCAN": {"vacuum_step_hafnia_less_silica_eV": -0.67, "slab_gap_eV": 4.366, "highest_filled_state_shares": {"O": 0.95, "Si": 0.0, "Hf": 0.05, "Be": 0.0, "Y": 0.0}, "lowest_empty_state_shares": {"O": 0.54, "Si": 0.02, "Hf": 0.39, "Be": 0.01, "Y": 0.04}, "threshold_shift_V": -1.329, "largest_force_left_eV_per_angstrom": 0.031, "dopants": {"Be": {"effective_coordination_number": 3.01, "oxygen_bond_angstrom": 1.56, "share_of_its_oxygens_on_Si": 0.54, "share_of_its_oxygens_on_Hf": 0.46}, "Y": {"effective_coordination_number": 5.17, "oxygen_bond_angstrom": 2.245, "share_of_its_oxygens_on_Si": 0.33, "share_of_its_oxygens_on_Hf": 0.86}}, "Si_O_Si_bridges": 42, "oxygens_on_one_Si": 12, "O_O_bonds": 0}, "HSE06_on_that_structure": {"vacuum_step_hafnia_less_silica_eV": -0.755, "slab_gap_eV": 5.411}, "structure_from_the_learned_potentials": {"cell_angstrom": [10.5, 10.5, 28.0], "elements": "O O O O Si O O Si O O O Si O O Si O O Si O O O O O O O O O O Si O Si O Si O O Si O Si O O O O Si O Si O O Si O O Si Si Si O O Si O O O O O Si Si O Si Si O Si Si Si O O O O O O O O O O O Hf Hf O Hf Hf O O O O O O O O O O O O O Hf O Hf O Hf O O O Hf O O O O Hf O O O O O Hf O Hf O Hf Hf Hf Hf Hf Hf Hf Hf O O O Hf Hf O O Hf O O O Hf O Hf O O Be Y Be Y Be Be O O Y O O O O Y O O", "tags": "101111010100111100110011010010011000100010010101010101110000000101001001112111112221212111222121222222121211122211112212112111112122122222221112111111111111111111", "positions_angstrom": [[0.98, 2.015, 9.614], [8.316, 8.392, 5.245], [3.924, 1.187, 12.54], [1.496, 10.061, 12.312], [10.184, 2.494, 10.508], [9.062, 1.302, 13.534], [6.318, 6.711, 5.067], [5.114, 1.88, 11.688], [1.421, 1.264, 5.321], [6.108, 9.71, 10.078], [6.534, 1.057, 5.746], [5.37, 5.598, 5.758], [3.562, 9.894, 9.764], [4.189, 4.98, 9.393], [9.978, 6.561, 11.459], [0.334, 3.013, 11.888], [9.181, 1.003, 5.387], [1.27, 0.757, 8.618], [7.824, 9.897, 12.127], [9.036, 1.405, 10.915], [0.269, 9.429, 5.522], [5.67, 9.144, 5.554], [8.874, 6.173, 12.623], [3.782, 7.452, 9.054], [2.613, 5.385, 7.362], [6.637, 5.063, 10.434], [7.86, 4.992, 7.923], [8.038, 2.604, 7.104], [5.091, 4.885, 10.745], [3.978, 0.631, 5.522], [2.709, 4.539, 5.978], [9.056, 6.166, 10.009], [3.468, 8.378, 10.351], [3.137, 3.019, 6.275], [5.168, 0.045, 7.819], [8.206, 8.943, 8.146], [0.868, 10.015, 9.637], [0.126, 0.5, 5.904], [1.202, 4.577, 5.385], [2.591, 0.856, 7.691], [2.951, 7.971, 14.635], [9.595, 8.329, 7.567], [6.825, 8.054, 5.828], [4.195, 8.494, 11.807], [2.78, 1.459, 6.19], [5.036, 1.551, 10.079], [8.992, 4.563, 5.583], [7.384, 9.097, 10.818], [10.44, 6.802, 5.593], [4.86, 3.51, 11.67], [10.389, 5.257, 6.066], [0.929, 9.167, 11.047], [3.793, 6.082, 8.202], [10.167, 8.185, 11.475], [9.448, 3.646, 9.655], [8.153, 1.024, 12.261], [3.939, 5.173, 5.09], [8.042, 10.459, 7.58], [7.034, 8.044, 7.457], [0.086, 0.824, 7.517], [4.993, 6.322, 7.159], [9.786, 8.22, 5.952], [7.77, 4.099, 6.573], [8.5, 9.004, 9.69], [9.235, 4.966, 8.792], [4.957, 0.103, 9.393], [6.305, 4.276, 5.915], [5.329, 0.082, 6.196], [8.924, 5.456, 14.139], [7.97, 1.132, 6.468], [10.423, 5.112, 7.7], [1.971, 7.984, 10.714], [9.758, 1.375, 16.252], [4.925, 3.611, 19.221], [5.735, 7.092, 22.879], [9.6, 0.063, 19.273], [4.232, 1.594, 17.18], [7.379, 4.71, 17.62], [4.542, 0.043, 19.373], [1.619, 3.448, 17.699], [8.497, 1.841, 21.117], [1.777, 8.838, 22.505], [4.364, 0.089, 21.406], [1.577, 2.668, 15.237], [9.611, 3.591, 21.406], [5.762, 5.498, 18.788], [5.775, 5.335, 20.923], [5.375, 6.128, 14.523], [4.45, 7.023, 19.297], [4.991, 5.594, 16.964], [8.177, 7.087, 22.931], [2.925, 0.088, 22.93], [3.248, 5.339, 21.118], [2.01, 6.184, 17.336], [0.484, 7.09, 22.877], [9.545, 3.851, 19.229], [5.735, 3.588, 22.881], [0.527, 8.837, 20.92], [2.925, 3.588, 22.933], [1.776, 5.338, 22.505], [8.176, 0.088, 22.93], [7.029, 8.837, 22.507], [10.127, 5.206, 17.05], [1.777, 1.836, 22.505], [5.251, 3.51, 14.748], [0.525, 5.339, 20.919], [6.927, 7.276, 18.565], [0.326, 9.151, 18.709], [10.228, 7.056, 19.1], [3.248, 1.84, 21.117], [8.499, 8.838, 21.116], [8.496, 5.34, 21.115], [3.276, 9.531, 13.546], [4.577, 8.602, 16.946], [2.902, 5.302, 15.052], [8.138, 6.449, 15.229], [8.176, 3.59, 22.933], [5.775, 1.83, 20.923], [4.113, 4.622, 13.582], [0.525, 1.83, 20.921], [1.226, 4.56, 15.869], [6.55, 10.309, 17.902], [7.028, 1.837, 22.507], [5.481, 8.757, 18.752], [3.539, 6.895, 16.264], [0.641, 5.028, 18.739], [2.225, 1.503, 16.814], [6.496, 4.8, 15.591], [4.362, 3.59, 21.409], [5.558, 1.727, 18.785], [2.925, 7.088, 22.931], [5.776, 8.836, 20.923], [9.421, 8.999, 17.272], [9.614, 0.089, 21.404], [7.028, 5.338, 22.508], [3.248, 8.838, 21.116], [0.485, 3.59, 22.875], [4.363, 7.09, 21.406], [5.735, 0.09, 22.879], [0.484, 0.089, 22.877], [7.519, 2.186, 18.284], [8.521, 0.471, 17.457], [0.745, 5.639, 11.488], [9.613, 7.089, 21.404], [10.476, 5.11, 14.387], [4.638, 5.882, 11.974], [7.515, 6.224, 10.601], [5.377, 0.067, 15.87], [8.275, 3.567, 18.352], [5.796, 7.593, 13.046], [8.778, 1.231, 15.028], [1.146, 4.34, 12.135], [7.913, 4.2, 14.267], [6.642, 1.659, 12.216], [8.721, 6.894, 17.358], [2.426, 3.858, 12.841], [7.045, 7.568, 11.221], [5.223, 9.422, 14.052], [7.464, 0.629, 15.639], [1.75, 1.803, 13.248], [1.597, 10.376, 17.796], [2.863, 0.406, 14.997]]}, "structure_after_r2SCAN": {"cell_angstrom": [10.5, 10.5, 28.0], "elements": "O O O O Si O O Si O O O Si O O Si O O Si O O O O O O O O O O Si O Si O Si O O Si O Si O O O O Si O Si O O Si O O Si Si Si O O Si O O O O O Si Si O Si Si O Si Si Si O O O O O O O O O O O Hf Hf O Hf Hf O O O O O O O O O O O O O Hf O Hf O Hf O O O Hf O O O O Hf O O O O O Hf O Hf O Hf Hf Hf Hf Hf Hf Hf Hf O O O Hf Hf O O Hf O O O Hf O Hf O O Be Y Be Y Be Be O O Y O O O O Y O O", "tags": "101111010100111100110011010010011000100010010101010101110000000101001001112111112221212111222121222222121211122211112212112111112122122222221112111111111111111111", "positions_angstrom": [[0.968, 2.0, 9.632], [8.316, 8.392, 5.245], [3.864, 1.201, 12.47], [1.41, 10.064, 12.222], [10.118, 2.466, 10.46], [9.05, 1.323, 13.41], [6.318, 6.711, 5.067], [5.065, 1.888, 11.637], [1.421, 1.264, 5.321], [6.032, 9.663, 10.093], [6.534, 1.057, 5.746], [5.37, 5.598, 5.758], [3.496, 9.902, 9.717], [4.262, 4.979, 9.348], [9.991, 6.548, 11.331], [0.186, 3.039, 11.846], [9.181, 1.003, 5.387], [1.27, 0.757, 8.618], [7.765, 9.894, 12.099], [8.977, 1.354, 10.811], [0.269, 9.429, 5.522], [5.67, 9.144, 5.554], [8.743, 6.025, 12.335], [3.746, 7.459, 9.021], [2.613, 5.385, 7.362], [6.7, 5.017, 10.54], [7.86, 4.992, 7.923], [8.038, 2.604, 7.104], [5.132, 4.884, 10.718], [3.978, 0.631, 5.522], [2.709, 4.539, 5.978], [9.088, 6.191, 9.93], [3.389, 8.382, 10.296], [3.137, 3.019, 6.275], [5.168, 0.045, 7.819], [8.206, 8.943, 8.146], [0.797, 10.006, 9.585], [0.126, 0.5, 5.904], [1.202, 4.577, 5.385], [2.591, 0.856, 7.691], [2.78, 7.968, 14.493], [9.595, 8.329, 7.567], [6.825, 8.054, 5.828], [4.074, 8.489, 11.758], [2.78, 1.459, 6.19], [4.999, 1.543, 10.034], [8.992, 4.563, 5.583], [7.326, 9.054, 10.81], [10.44, 6.802, 5.593], [4.813, 3.512, 11.614], [10.389, 5.257, 6.066], [0.849, 9.158, 10.98], [3.793, 6.082, 8.202], [10.116, 8.166, 11.467], [9.405, 3.618, 9.605], [8.099, 1.015, 12.176], [3.939, 5.173, 5.09], [8.042, 10.459, 7.58], [7.034, 8.044, 7.457], [0.086, 0.824, 7.517], [4.993, 6.322, 7.159], [9.786, 8.22, 5.952], [7.77, 4.099, 6.573], [8.454, 8.999, 9.695], [9.235, 4.966, 8.792], [4.919, 0.084, 9.383], [6.305, 4.276, 5.915], [5.329, 0.082, 6.196], [8.769, 5.41, 13.927], [7.97, 1.132, 6.468], [10.423, 5.112, 7.7], [1.881, 7.981, 10.607], [9.622, 1.499, 16.126], [4.762, 3.69, 19.001], [5.55, 7.17, 22.647], [9.42, 0.133, 19.05], [4.038, 1.684, 16.989], [7.238, 4.782, 17.404], [4.37, 0.114, 19.138], [1.439, 3.525, 17.5], [8.313, 1.918, 20.885], [1.593, 8.915, 22.274], [4.179, 0.166, 21.174], [1.417, 2.71, 15.056], [9.426, 3.668, 21.174], [5.614, 5.581, 18.585], [5.591, 5.413, 20.691], [5.229, 6.13, 14.406], [4.288, 7.096, 19.057], [4.819, 5.596, 16.783], [7.992, 7.164, 22.7], [2.74, 0.166, 22.698], [3.064, 5.416, 20.886], [1.837, 6.26, 17.185], [0.299, 7.168, 22.646], [9.37, 3.935, 18.994], [5.55, 3.666, 22.649], [0.342, 8.914, 20.688], [2.74, 3.666, 22.701], [1.592, 5.416, 22.273], [7.991, 0.165, 22.698], [6.845, 8.915, 22.275], [9.969, 5.297, 16.805], [1.593, 1.914, 22.274], [5.1, 3.505, 14.625], [0.341, 5.416, 20.687], [6.764, 7.356, 18.305], [0.136, 9.21, 18.494], [10.017, 7.126, 18.865], [3.063, 1.917, 20.885], [8.315, 8.915, 20.884], [8.312, 5.417, 20.884], [3.138, 9.539, 13.465], [4.426, 8.657, 16.724], [2.749, 5.334, 14.901], [7.986, 6.486, 14.924], [7.991, 3.667, 22.701], [5.591, 1.908, 20.692], [3.978, 4.642, 13.454], [0.34, 1.907, 20.69], [1.063, 4.592, 15.675], [6.378, 10.398, 17.669], [6.843, 1.914, 22.276], [5.313, 8.84, 18.517], [3.384, 6.925, 16.134], [0.461, 5.124, 18.528], [2.035, 1.562, 16.644], [6.343, 4.795, 15.434], [4.178, 3.667, 21.178], [5.381, 1.808, 18.58], [2.74, 7.166, 22.699], [5.591, 8.914, 20.691], [9.244, 9.084, 17.04], [9.429, 0.167, 21.172], [6.843, 5.416, 22.276], [3.063, 8.916, 20.884], [0.3, 3.668, 22.643], [4.178, 7.168, 21.175], [5.55, 0.167, 22.647], [0.299, 0.166, 22.646], [7.343, 2.27, 18.08], [8.352, 0.553, 17.268], [0.763, 5.652, 11.411], [9.429, 7.167, 21.172], [10.332, 5.11, 14.138], [4.581, 5.898, 11.885], [7.624, 6.119, 10.923], [5.244, 0.224, 15.669], [8.12, 3.633, 18.121], [5.685, 7.638, 13.008], [8.688, 1.33, 14.882], [1.034, 4.333, 12.078], [7.775, 4.158, 14.116], [6.597, 1.665, 12.15], [8.554, 6.982, 17.097], [2.336, 3.835, 12.698], [7.004, 7.543, 11.25], [5.084, 9.464, 13.954], [7.34, 0.746, 15.42], [1.649, 1.801, 13.12], [1.424, 10.418, 17.61], [2.686, 0.441, 14.864]]}, "run_times": ["melt and quench of 2 cells with the learned potential PET-MAD, 64 runs (162 atoms): 2,547 to 5,842 s each on 4 vCPUs (AMD EPYC, Intel Xeon).", "r²SCAN relaxation, 128 runs (162 atoms): 96 to 943 s each on 16 vCPUs (AMD EPYC, Intel Xeon).", "HSE06 single point, 4 runs (162 atoms): 410 to 901 s each on 16 vCPUs (AMD EPYC, Intel Xeon)."]}